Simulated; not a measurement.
{"formula": "CuGaTe2", "space_group": "I-42d", "property": "each d shell's own U and V, and the gap and moments with them", "method": {"name": "linear response for U and V in r²SCAN, starting from the crystal as relaxed in r²SCAN+rVV10", "program": "dft", "settings": {"element": "Cu"}, "run_in": "r²SCAN+U+V", "as_run": ["Linear response in the DFT code, in r²SCAN, gives this crystal no U. Cu has a full d shell, with every orbital at least 97% filled, and a full shell barely responds to a shift of its levels, so that a U from it would mean nothing."], "in_general": "U, the repulsion within a d shell, and V, that with the ligands' p shells, come from their occupations' response to shifted levels, self-consistently in r²SCAN, on the ground state's structure and magnetic order. A U belongs to its functional and orbitals, here the 2+ ions'. Gaps missed measured ones by 0.4 eV on average in chlorides, bromides and chalcogenides, and 1 in oxides. MnF₂'s is over 3 eV too narrow. The DFT code calculates the states, their responses and each U and V. Our own scripts take means, gaps and orbitals' shares from its outputs, and the middle of any V that it gives only as a range."}, "values": {"mean_U_by_linear_response_in_r²SCAN_in_eV": null, "mean_V_to_the_ligands_by_linear_response_in_r²SCAN_in_eV": null, "band_gap_by_r²SCAN+U+V_in_eV": null, "band_gap_by_r²SCAN+U_with_its_own_U_and_no_V_in_eV": null, "largest_moment_of_an_atom_by_r²SCAN+U+V_in_μB": null}, "structure": {"cell": {"a": 6.002, "c": 11.954}, "sites": [["Cu", "4a", 0, 0, 0], ["Ga", "4b", 0, 0, 0.5], ["Te", "8d", 0.2382, 0.25, 0.125]], "relaxed_in": "r²SCAN+rVV10", "starting_structure": "a calculated one from the Materials Project"}, "notes_on_the_results": {"notes": ["Linear response in the DFT code, in r²SCAN, gives this crystal no U. Cu has a full d shell, with every orbital at least 97% filled, and a full shell barely responds to a shift of its levels, so that a U from it would mean nothing."]}, "run_times": {"this_calculation": ["r²SCAN+U+V ground state (8 atoms, 2×2×2 k-mesh): 2 s on 16 vCPUs (AMD EPYC)."]}}